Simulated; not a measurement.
{"formula": "Cs2CdSnCl6", "space_group": "Fm-3m", "property": "refractive index and optical absorption", "method": {"name": "r²SCAN+rVV10 by independent particles, moved to HSE06's gap, without excitons, local fields, phonons or spin–orbit coupling", "program": "dft", "known_error": "In our tests on 54 crystals with direct gaps over 1.2 eV, it missed the refractive index measured below the gap by 3% on average, while Abbe numbers were about a quarter too high, and absorption near the edge was often only half the measured."}, "notes": ["The onsets share the error of HSE06's gap. In our tests on 31 oxides and halides of Zn, Cd, Ga, In, Ge, Sn or Sb, HSE06's gap was nearly always narrower than the measured one, by 0.55 eV on average.", "Coordinates of k are in the reciprocal axes of the conventional cell.", "The remaining notes are on the crystal's structure and ground state.", "The gap of a halide in r²SCAN+rVV10 is typically 25 to 35% too narrow, by our tests."], "structure": {"cell": {"a": 10.741}, "sites": [["Cs", "8c", 0.25, 0.25, 0.25], ["Cd", "4a", 0, 0, 0], ["Sn", "4b", 0.5, 0.5, 0.5], ["Cl", "24e", 0.2427, 0, 0]], "relaxed_in": "r²SCAN+rVV10", "starting_structure": "a calculated one from the Alexandria database"}, "values": {"refractive_index_at_long_wavelengths": 1.93, "electronic_permittivity": 3.71, "refractive_index_at_589_nm": 2.02, "abbe_number": 11, "onset_of_direct_absorption_at_1_per_μm_eV": 3.41, "onset_above_band_gap_eV": 0.82, "onset_of_direct_absorption_at_10_per_μm_eV": 3.41, "direct_absorption_at_589_nm_per_μm": 0, "efficiency_of_an_ideal_solar_cell_0.5_μm_thick_by_direct_absorption_percent": 1.2}, "ground_state": {"method": "r²SCAN+rVV10", "program": "dft", "energy_above_hull_meV_per_atom": 12, "magnetic_order": "none"}, "notes_on_the_results": {"notes": ["Every transition is moved up by 0.55 eV, which makes the least direct gap 3.41 eV, as in HSE06. The band gap in HSE06 is 2.59 eV, and without phonons nothing is absorbed between the two.", "The transition across r²SCAN+rVV10's least direct gap, at a point near k = (0.57, 0.51, 0.42), is allowed: its Kane energy 2|p|²/m is 3.33 eV, as a mean over polarisations.", "Up to 10 eV, the mean ε₂, smoothed by 0.1 eV, has peaks of 4.6 at 3.6 eV, 3.2 at 5.0 eV, 2.8 at 6.8 eV and 3.5 at 9.3 eV.", "Sunlight (AM1.5G) offers 5.2 mA/cm² above the band gap of 2.59 eV, of which a film 500 nm thick on a mirror, with no reflection at its front, absorbs 0.6 by direct transitions. With only the radiative loss of a perfect absorber with that gap, a film's efficiency would be 1.2%. With so indirect a gap a real film also absorbs with a phonon's help, as silicon does, and could be far more efficient."]}, "run_times": {"this_property": ["HSE06 single point with band energies (10 atoms, 3×3×3 k-mesh, bands at 4 k-points): 13 s on 16 vCPUs (Intel Xeon).", "r²SCAN+rVV10 single point with independent-particle optics (10 atoms, 4×4×4 k-mesh, 102 bands, k·p interpolation between the k-points): 20 s on 4 vCPUs (Intel Xeon).", "r²SCAN+rVV10 single point with independent-particle optics (10 atoms, 4×4×4 k-mesh, 1 k-point for the optics, 23 empty bands): 16 s on 4 vCPUs (Intel Xeon).", "Together these used 5.9 vCPU-minutes."]}}